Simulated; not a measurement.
{"formula": "Nb2CuZn", "space_group": "P4/mmm", "property": "Bader charges", "method": {"name": "r²SCAN, with Bader's analysis of the density", "program": "our DFT code", "known_error": "In our tests on over 100 crystals, our DFT code's and VASP's mean charges of an element differed by 0.01 e in the median, and by about 0.3 e at most, in perchlorates, where our DFT code's match a calculation with all the electrons."}, "notes": ["A Bader charge is not an oxidation state: in a salt it's usually smaller, and in an alloy it also counts how the atoms share the space.", "Our own script averages the atoms' charges, and gives any maximum of the density on a bond between two like atoms of a non-metal or metalloid to those atoms.", "Electrons between the atoms, as in an electride, count as an atom's unless the density has a maximum there."], "structure": {"cell": {"a": 3.971, "c": 3.894}, "sites": [["Nb", "2e", 0, 0.5, 0.5], ["Cu", "1a", 0, 0, 0], ["Zn", "1c", 0.5, 0.5, 0]], "relaxed_in": "r²SCAN", "starting_structure": "a calculated one from the Alexandria database"}, "values": {"mean_charges_e": {"Nb": 0.65, "Cu": -0.74, "Zn": -0.55}, "mean_basin_volumes_Å3": {"Nb": 15.6, "Cu": 15.1, "Zn": 15.0}}, "ground_state": {"method": "r²SCAN", "program": "our DFT code", "energy_above_hull_meV_per_atom": 94, "magnetic_order": "none"}, "run_times": {"this_property": ["Our DFT code, r²SCAN single point with Bader charges (4 atoms, 3,528 k-points): 25 s on 4 vCPUs (Intel Xeon)."]}}